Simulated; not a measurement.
{"formula": "Mg30ZnCrO32", "space_group": "P4/mmm", "property": "electric field gradients and quadrupole couplings", "method": {"name": "r²SCAN+U (U = 1 eV on Cr)", "program": "dft", "known_error": "In our tests on 74 crystals, none a known magnet or with a U, 83 quadrupole couplings lay typically 10% from the measured ones, but small ones can be far off, and in four salts with nearly degenerate d orbitals Fe's Mössbauer splittings were mostly 1.6 to 3 times too large."}, "notes": ["The gradients are for atoms at rest. Vzz is the tensor's principal value of largest size. A coupling is the size of eQVzz/h, for the isotope's tabulated quadrupole moment Q (Stone, IAEA, INDC(NDS)-0833, 2021). A site's number counts its element's sites in the structure's order.", "The gradients are those of the magnetic state, whose order, uneven filling of the orbitals or slight distortion can give a site a gradient or an asymmetry that the structure's symmetry forbids. Where it makes a site's atoms differ, the largest is given. An NQR line leaves out the hyperfine field of that order, which would split it.", "The remaining notes are on the crystal's structure and ground state.", "In our tests on oxides, the gap in r²SCAN with a U missed measured ones by 0.5 eV on average, and was about as often too wide as too narrow.", "r²SCAN+U can choose the wrong magnetic order, or give one to a crystal that really has none."], "caution": "Some of these results are doubtful; see the notes after them.", "structure": {"cell": {"a": 8.41, "c": 8.468}, "sites": [["Mg", "1a", 0, 0, 0], ["Mg", "1b", 0, 0, 0.5], ["Mg", "2e", 0, 0.5, 0.5], ["Mg", "2f", 0, 0.5, 0], ["Mg", "4j", 0.25, 0.25, 0], ["Mg", "4k", 0.2496, 0.2496, 0.5], ["Mg", "8s", 0.2502, 0, 0.2497], ["Mg", "8t", 0.2503, 0.5, 0.2474], ["Zn", "1c", 0.5, 0.5, 0], ["Cr", "1d", 0.5, 0.5, 0.5], ["O", "2g", 0, 0, 0.2506], ["O", "2h", 0.5, 0.5, 0.2357], ["O", "4i", 0, 0.5, 0.2516], ["O", "4l", 0.2491, 0, 0], ["O", "4m", 0.2502, 0, 0.5], ["O", "4n", 0.2426, 0.5, 0], ["O", "4o", 0.2506, 0.5, 0.5], ["O", "8r", 0.2503, 0.2503, 0.2503]], "relaxed_in": "r²SCAN+U (U = 1 eV on Cr)", "starting_structure": "a calculated one from the Materials Project"}, "values": {"sites": {"Mg1": {"Vzz_1e21_V_per_m2": 0.36, "asymmetry": 0.0, "isotope": "25Mg", "quadrupole_coupling_size_MHz": 1.75, "highest_NQR_line_MHz": 0.526}, "Mg2": {"Vzz_1e21_V_per_m2": 0.053, "asymmetry": 0.0, "isotope": "25Mg", "quadrupole_coupling_size_MHz": 0.254, "highest_NQR_line_MHz": 0.076}, "Mg3": {"Vzz_1e21_V_per_m2": 0.36, "asymmetry": 0.08, "isotope": "25Mg", "quadrupole_coupling_size_MHz": 1.72, "highest_NQR_line_MHz": 0.516}, "Mg4": {"Vzz_1e21_V_per_m2": -1.0, "asymmetry": 0.39, "isotope": "25Mg", "quadrupole_coupling_size_MHz": 4.82, "highest_NQR_line_MHz": 1.41}, "Mg5": {"Vzz_1e21_V_per_m2": 0.22, "asymmetry": 0.99, "isotope": "25Mg", "quadrupole_coupling_size_MHz": 1.06, "highest_NQR_line_MHz": 0.282}, "Mg6": {"Vzz_1e21_V_per_m2": 0.072, "asymmetry": 0.18, "isotope": "25Mg", "quadrupole_coupling_size_MHz": 0.347, "highest_NQR_line_MHz": 0.104}, "Mg7": {"Vzz_1e21_V_per_m2": 0.157, "asymmetry": 0.52, "isotope": "25Mg", "quadrupole_coupling_size_MHz": 0.757, "highest_NQR_line_MHz": 0.217}, "Mg8": {"Vzz_1e21_V_per_m2": 0.24, "asymmetry": 0.33, "isotope": "25Mg", "quadrupole_coupling_size_MHz": 1.18, "highest_NQR_line_MHz": 0.346}, "Zn": {"Vzz_1e21_V_per_m2": -6.3, "asymmetry": 0.0, "Vzz_axis": "along c (towards a neighbouring O)", "isotope": "67Zn", "quadrupole_coupling_size_MHz": 18.6, "highest_NQR_line_MHz": 5.58}, "Cr": {"Vzz_1e21_V_per_m2": -9.69, "asymmetry": 0.0, "isotope": "53Cr", "quadrupole_coupling_size_MHz": 35.1, "highest_NQR_line_MHz": 17.6}, "O1": {"Vzz_1e21_V_per_m2": 0.023, "asymmetry": 0.0, "isotope": "17O", "quadrupole_coupling_size_MHz": 0.014, "highest_NQR_line_MHz": 0.004}, "O2": {"Vzz_1e21_V_per_m2": 2.42, "asymmetry": 0.0, "isotope": "17O", "quadrupole_coupling_size_MHz": 1.5, "highest_NQR_line_MHz": 0.449}, "O3": {"Vzz_1e21_V_per_m2": -0.054, "asymmetry": 0.19, "isotope": "17O", "quadrupole_coupling_size_MHz": 0.033, "highest_NQR_line_MHz": 0.01}, "O4": {"Vzz_1e21_V_per_m2": 0.29, "asymmetry": 0.32, "isotope": "17O", "quadrupole_coupling_size_MHz": 0.181, "highest_NQR_line_MHz": 0.053}, "O5": {"Vzz_1e21_V_per_m2": -0.028, "asymmetry": 0.61, "isotope": "17O", "quadrupole_coupling_size_MHz": 0.017, "highest_NQR_line_MHz": 0.005}, "O6": {"Vzz_1e21_V_per_m2": 0.91, "asymmetry": 0.38, "isotope": "17O", "quadrupole_coupling_size_MHz": 0.564, "highest_NQR_line_MHz": 0.165}, "O7": {"Vzz_1e21_V_per_m2": 1.76, "asymmetry": 0.18, "isotope": "17O", "quadrupole_coupling_size_MHz": 1.09, "highest_NQR_line_MHz": 0.324}, "O8": {"Vzz_1e21_V_per_m2": 0.115, "asymmetry": 0.96, "isotope": "17O", "quadrupole_coupling_size_MHz": 0.071, "highest_NQR_line_MHz": 0.019}}}, "ground_state": {"method": "r²SCAN+U", "program": "dft", "energy_above_hull_meV_per_atom": 27, "magnetic_order": "ferromagnetic", "kind_of_order_is_decided_in_this_method": false}, "notes_on_the_results": {"notes": ["Where the asymmetry is near 1, Vzz's sign and axis say little.", "The remaining notes are on the crystal's structure and ground state.", "The magnetic order is undecided, since the lowest states are too close to rank with confidence. The spins lie 8.4 Å or more apart and hardly couple, so they would be paramagnetic at all but the lowest temperatures.", "The electrons with a U may settle in several states, and this is the lowest that a search found in this cell."]}, "run_times": {"this_property": ["r²SCAN+U single point with electric field gradients (64 atoms, 128 k-points, spin-polarised): 63 s on 16 vCPUs (AMD EPYC)."]}}